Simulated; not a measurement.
{"formula": "K3Ag2CeCl9", "space_group": "P-3m1", "property": "band gap", "method": {"name": "HSE06, without phonons or spin–orbit coupling, but for the values that name the coupling", "program": "dft", "known_error": "In our three tests on gaps that end in an empty f level, HSE06 without spin–orbit coupling lay 0 to 1.1 eV above the measured optical gap."}, "notes": ["The change that spin–orbit coupling makes to the gap is from HSE06 made self-consistent with it."], "values": {"band_gap_eV": 1.08, "gap_type": "indirect", "valence_top_at": "Γ", "conduction_bottom_at": "M", "least_direct_gap_eV": 1.16, "least_direct_gap_at": "L", "band_gap_with_spin_orbit_eV": 0.96, "least_direct_gap_with_spin_orbit_eV": 1.02}, "structure": {"cell": {"a": 7.368, "c": 9.367}, "sites": [["K", "1a", 0, 0, 0], ["K", "2d", "1/3", "2/3", 0.2482], ["Ag", "2d", "1/3", "2/3", 0.8403], ["Ce", "1b", 0, 0, 0.5], ["Cl", "3e", 0.5, 0, 0], ["Cl", "6i", 0.1652, 0.8348, 0.6682]], "relaxed_in": "r²SCAN+rVV10", "starting_structure": "a calculated one from the Alexandria database"}, "ground_state": {"method": "r²SCAN+rVV10", "program": "dft", "energy_above_hull_meV_per_atom": 64, "band_gap_eV": 0.25, "magnetic_order": "none"}, "run_times": {"this_property": ["HSE06 single point with band energies, 2 runs (15 atoms): 86 s (18 k-points, bands at 2 k-points) and 1.8 min (36 k-points, bands at 3 k-points) on 16 vCPUs (Intel Xeon).", "r²SCAN+SOC single point with band energies (15 atoms, 36 k-points, with a search for the band edges over many further k-points): 22 s on 16 vCPUs (Intel Xeon).", "HSE06+SOC single point with band energies (15 atoms, 18 k-points, bands at 2 k-points): 5.2 min on 32 vCPUs (Intel Xeon).", "r²SCAN single point, 2 runs (15 atoms): 15 s (18 k-points) and 30 s (100 k-points) on 4 vCPUs (Intel Xeon).", "r²SCAN single point with band energies (15 atoms, 72 k-points, bands at 38 k-points): 15 s on 16 vCPUs (Intel Xeon).", "r²SCAN single point with band energies (15 atoms, 72 k-points, bands at 6 k-points): 30 s on 4 vCPUs (Intel Xeon).", "Together these used 3.9 vCPU-hours."]}}